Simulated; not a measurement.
{"formula": "Co2As", "space_group": "Amm2", "property": "altermagnetism and spin splitting", "method": {"name": "r²SCAN", "program": "dft", "known_error": "Its classing of a given order agreed with a second analysis for all 137 antiferromagnets in our tests, so it is as sure as the calculated order and structure."}, "notes": ["These values belong to the calculated collinear order, which may well not be the real one, and another order would have others.", "The remaining notes are on the crystal's structure and ground state.", "r²SCAN puts the magnetic metals Cr, Fe and Co too low in energy beside many of their compounds, so one that has been made can seem unstable, most of all where that element is among its competing phases.", "r²SCAN can give a metal moments that are too large, or that the real one lacks, and can choose the wrong order."], "caution": "The crystal's structure or ground state is in some doubt; see the notes after the results.", "values": {"is_altermagnet": false, "largest_spin_moment_within_a_sphere_μB": 1.62}, "structure": {"cell": {"a": 3.572, "b": 10.393, "c": 5.873}, "sites": [["Co", "2a", 0, 0, 0], ["Co", "2b", 0.5, 0, 0.3224], ["Co", "4d", 0, 0.1912, 0.3651], ["Co", "4e", 0.5, 0.1257, 0.7054], ["As", "2a", 0, 0, 0.5848], ["As", "4e", 0.5, 0.17, 0.0767]], "relaxed_in": "r²SCAN", "starting_structure": "a calculated one from the Materials Project"}, "ground_state": {"method": "r²SCAN", "program": "dft", "energy_above_hull_meV_per_atom": 136, "magnetic_order": "antiferromagnetic"}, "notes_on_the_results": {"notes": ["In the calculated order, spins are parallel out to 2.92 Å, and opposed in all of the Co3–Co3 pairs at 3.18 Å and in all of the Co1–Co3 pairs at 3.31 Å. That leaves out the Co atoms with smaller moments. An element's sites are numbered as they come in the structure. The real crystal's pattern can be another.", "It isn't an altermagnet, since a translation takes one spin's atoms to the other's, which makes the two spins' bands the same at every k-point. None of the orders that were searched is one.", "The remaining notes are on the crystal's structure and ground state.", "The crystal's relaxation began in space group P-62m with 9 atoms in the primitive cell, and didn't keep that symmetry.", "Another structure of this formula, one built by analogy with a form of Co₂P, in space group Pnma, lies 8 meV per atom below the crystal.", "A non-collinear magnetic order, of which none was calculated, is likely to be lower."]}}